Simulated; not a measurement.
{"formula": "Li4SrP2", "space_group": "R-3m", "property": "point defect", "of": {"defect": "interstitial Sr"}, "method": {"name": "r²SCAN supercell at one k-point, searched from several starting structures in PBEsol, corrected for its size, and set against HSE06's band edges", "program": "VASP 6.6.1, with our DFT code for the band edges and the permittivity, and pydefect 0.10.1 for the correction"}, "notes": ["Charges from +2 to 0 were calculated, in a supercell of 49 atoms whose images lie 10.2 Å apart. There, at one mean-value k-point, away from Γ, VASP relaxed 14 defect structures with PBEsol, and then, with r²SCAN, the best at each charge that the defect held. A relaxation stops, often at its first step in the second functional, once it is predicted to gain under 4 meV more in the first or 8 meV in the second, and that gain is counted. One that runs out of steps may have up to 50 meV left. The size correction (after Kumagai and Oba) uses a static permittivity of 13.2 to 17.6 by axis.", "Aligned by the mean electrostatic potential, HSE06's valence-band top lies 0.31 eV below r²SCAN's, and its conduction-band bottom 0.04 eV below r²SCAN's, whose gap is 1.38 eV with the supercell's settings. Unless it is said below, a deep level stays put while those edges move, so its depth changes by that edge's shift.", "Only its likeliest places were calculated, so a lower one may have been missed. Only the nearest neighbours are listed, so longer bonds may be left out.", "The remaining notes are on the crystal's structure and ground state.", "The gap in r²SCAN is typically 20 to 30% too narrow, by our tests."], "values": {"host_band_gap_eV": 1.65, "stable_charges": [2, 1, 0], "further_charges_may_be_stable": true, "transition_levels": [{"charges": "+2/+1", "above_valence_band_eV": 1.54, "below_conduction_band_eV": 0.11, "kind": "shallow donor"}, {"charges": "+1/0", "above_valence_band_eV": 1.62, "below_conduction_band_eV": 0.03, "kind": "shallow donor"}], "formation_energy_with_fermi_level_at_valence_band_top_eV": {"+2": -0.55, "+1": 0.99, "0": 2.62}, "formation_energy_with_fermi_level_in_mid_gap_eV": 1.1, "growth_for_these_energies": {"favours_the_defect": "most", "chemical_potentials_from_elements_at_0_K_eV": {"Sr": -0.18}, "in_equilibrium_with": ["elemental Li", "solid LiSrP from the Materials Project"]}, "opposite_growth": {"chemical_potentials_from_elements_at_0_K_eV": {"Sr": -2.2}, "in_equilibrium_with": ["solid Li₃P from the Materials Project", "solid Li₂SrP₂ from OQMD"], "adds_to_formation_energy_eV": 2.02}}, "structure": {"cell": {"a": 4.284, "c": 23.526}, "sites": [["Li", "6c", 0, 0, 0.1377], ["Li", "6c", 0, 0, 0.4298], ["Sr", "3a", 0, 0, 0], ["P", "6c", 0, 0, 0.2458]], "relaxed_in": "r²SCAN", "starting_structure": "a calculated one from the Materials Project"}, "ground_state": {"method": "r²SCAN", "program": "our DFT code", "energy_above_hull_meV_per_atom": 0, "magnetic_order": "none"}, "notes_on_the_results": {"notes": ["The level (+2/+1) is shallow: no deeper state of its electron was found by a search that began in PBEsol, and a hydrogen-like model with a calculated band mass of 0.45 free-electron masses binds it by roughly 0.11 eV. The level (+1/0) is shallow: no deeper state of its electron was found by a search that began in PBEsol, and a hydrogen-like model with a calculated band mass of 0.45 free-electron masses binds it by roughly 0.029 eV.", "At a charge of +2, it has 8 Li at 2.79 to 2.83 Å and 6 P at 3.07 Å, and 2 Li atoms have moved 1.1 to 1.2 Å away from it.", "From its element at 0 K, whatever else that would form, it costs 0.18 eV less.", "No run was made at a negative charge, since the search stops where PBEsol shows no level of the defect's own for more electrons, so such a state isn't ruled out. At charges of +2 and 0, four of the structures began with this Sr exchanged with a nearby Li. Low-lying results were relaxed at neighbouring charges too. The promising ones were relaxed with r²SCAN too, and were to count only where they lay over 0.05 eV below the best other structure. In VASP's runs with r²SCAN, those led to a lower structure than the rest of the search did, by 0.98 eV at +2. At +2 this Sr shares a site with one Li, 2.80 Å away. No barrier between the forms was calculated, so a higher one may persist, with other levels. With a shallow or a trapped carrier, the defect keeps the form that it has at the charge which binds that carrier. Once this Sr has the site of one Li, and that atom lies about 3.2 Å away or more, the two are taken as separate defects, and aren't counted here. Those may together cost less.", "Where this defect's charge is +2, an atom has left its site, or a carrier lies some way off, so the defect has no clear centre. The size correction's point charge is then put at whichever of several places, among the defect's parts, makes the correction largest. One point charge describes so extended a defect only roughly, so that energy and its levels are less sure.", "With the Fermi level less than 0.27 eV above the valence-band top its energy is below zero, so it would form until it had pushed the Fermi level back."], "on_the_method": {"known_error": "This sort of defect wasn't checked systematically, but donors' levels deeper than 0.1 eV were 0.4 eV from measured ones on average, and anion vacancies' 0.6 eV; formation energies were 0.5 eV off for Schottky and Frenkel pairs, nearly all in halides, and a like calculation of neutral oxygen vacancies was 0.8 eV off."}}, "run_times": {"this_property": ["Our DFT code, r²SCAN single point (7 atoms, 81 k-points): 5 s on 4 vCPUs (AMD EPYC).", "Our DFT code, HSE06 single point with band energies (7 atoms, 196 k-points, bands at 1 k-point): 28 s on 16 vCPUs (Intel Xeon).", "Our DFT code, r²SCAN single point with band energies (7 atoms, 196 k-points, bands at 4 k-points): 3 s on 4 vCPUs (AMD EPYC).", "Our DFT code, r²SCAN DFPT Γ-point phonons, permittivity and Born charges with their ground state (7 atoms, 196 k-points, further k-points of its own for the field's response): 18 s on 16 vCPUs (AMD EPYC).", "pydefect, finite-size charge corrections, 12 runs: 2 to 3 s each on 4 vCPUs, summing to 28 s.", "Its runs, timed or not, include those on the perfect crystal, and any on an element, but not those behind its hull of competing phases."]}}